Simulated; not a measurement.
{"formula": "ZnCoON", "space_group": "P4/nmm", "property": "dielectric response", "method": {"name": "r²SCAN finite displacements for the vibrations and the Born charges, by forces and Berry phases, and HSE06 perturbation theory for the electronic permittivity, at 0 K, in its magnetic order and averaged over that order's domains", "program": "dft", "known_error": "In our tests of this method on magnetic insulators in which HSE06 gave a value, most of them with a U, the electronic permittivity was typically 5% from the measured one (12 crystals, whose mean errors reached 10%), and the static one typically 7% (15, many measured at room temperature, whose mean errors reached 21%)."}, "notes": ["Perturbation theory here doesn't take r²SCAN with spin, so the electronic permittivity is HSE06's, on the same structure.", "The indices and the reflectance, at normal incidence, hold well below the gap and above the vibrations, and the polarisability is by Clausius and Mossotti's relation. A single permittivity is a mean over directions, and the single index and the reflectance follow from the mean electronic permittivity. The principal indices are listed lowest first, and the birefringence is their spread.", "Tensors have x along a and y in the plane of a and b, and a Born tensor is that of the atom at its site's listed position, with a row for each direction of the field.", "The listed frequencies are harmonic, at Γ and transverse, with each degenerate set given once. Stability away from Γ wasn't calculated.", "The remaining notes are on the crystal's structure and ground state.", "r²SCAN can choose the wrong magnetic order, or give one to a crystal that really has none."], "caution": "Some of these results are doubtful; see the notes after them.", "structure": {"origin_choice": 2, "cell": {"a": 3.719, "c": 6.844}, "sites": [["Zn", "2a", 0.75, 0.25, 0], ["Co", "2c", 0.25, 0.25, 0.3964], ["O", "2b", 0.75, 0.25, 0.5], ["N", "2c", 0.25, 0.25, 0.1281]], "relaxed_in": "r²SCAN", "starting_structure": "a calculated one from the Open Quantum Materials Database"}, "values": {"static_permittivity": 12.1, "electronic_permittivity": 6.3, "ionic_permittivity": 5.77, "refractive_index": 2.51, "principal_refractive_indices": [2.424, 2.424, 2.674], "birefringence": 0.25, "reflectance_below_the_gap": 0.185, "electronic_polarisability_Å3_per_formula_unit": 7.22, "static_permittivity_tensor": [[11.1, 0, 0], [0, 11.1, 0], [0, 0, 13.9]], "electronic_permittivity_tensor": [[5.88, 0, 0], [0, 5.88, 0], [0, 0, 7.15]], "born_charges_e": [{"site": "Zn", "mean": 2.03, "tensor": [[2.17, 0, 0], [0, 2.17, 0], [0, 0, 1.75]]}, {"site": "Co", "mean": 2.72, "tensor": [[2.33, 0, 0], [0, 2.33, 0], [0, 0, 3.49]]}, {"site": "O", "mean": -2.08, "tensor": [[-2.37, 0, 0], [0, -2.37, 0], [0, 0, -1.51]]}, {"site": "N", "mean": -2.66, "tensor": [[-2.13, 0, 0], [0, -2.13, 0], [0, 0, -3.72]]}], "infrared_active_frequencies_cm-1": [94, 203, 401, 410, 446, 606], "permittivity_that_each_adds": [0.41, 0.65, 0.66, 1.23, 1.87, 0.94], "other_optical_frequencies_cm-1": [78, 202, 247, 255, 288, 485, 539, 722], "highest_polar_longitudinal_frequency_cm-1": 732}, "ground_state": {"method": "r²SCAN", "program": "dft", "energy_above_hull_meV_per_atom": 366, "magnetic_order": "antiferromagnetic", "kind_of_order_is_decided_in_this_method": false}, "notes_on_the_results": {"notes": ["Of the 5.77 that the ions add to the mean permittivity, 1.87 comes from the vibration at 446 cm⁻¹ (kinetic energy 76% O and 22% Co), 1.23 from that at 410 cm⁻¹ (86% N and 13% Zn) and 0.94 from that at 606 cm⁻¹ (88% N). The lowest vibration that adds 0.1 or more is at 94 cm⁻¹ (45% Zn, 40% Co and 11% O), and adds 0.41. The polar vibrations' mean frequency, weighted by what each adds and taken over inverse squares, is 260 cm⁻¹.", "The lowest optical vibration's kinetic energy is 100% Zn, and the highest one's 89% N and 11% Co.", "Where the gap without exact exchange is narrow or closed, as it is here, HSE06's electronic permittivity can be far off.", "The structure's symmetry forbids piezoelectricity.", "For comparison, the crystal was relaxed again and calculated wholly in PBEsol, with a U of 3.32 eV on Co. Its volume there is the same. Its gap on the k-mesh is then 0.66 eV. That gives a mean electronic permittivity of 10.67 and a static one of 16.5, with the lowest vibration at 78 cm⁻¹. That relaxation, and any run in PBEsol with phonons or Berry phases, count in this record's times, but not in its values.", "The remaining notes are on the crystal's structure and ground state.", "The magnetic order is undecided, since the states that were compared may fill their orbitals differently.", "Without a U, the gap in r²SCAN of a compound with moments on an open d shell can be several times too narrow."]}, "run_times": {"this_property": ["r²SCAN finite-difference Γ-point phonons with their ground state (16 atoms, 120 k-points, spin-polarised): 3.2 min on 16 vCPUs (Intel Xeon).", "r²SCAN single point with Berry-phase polarisation, 11 runs (16 atoms, 294 k-points, spin-polarised): 14 to 73 s each on 16 vCPUs (Intel Xeon), summing to 8.1 min.", "HSE06 single point (16 atoms, 48 k-points, spin-polarised): 15 s on 16 vCPUs (AMD EPYC).", "HSE06 DFPT permittivity and Born charges with their ground state (16 atoms, 48 k-points, further k-points of its own for the field's response, spin-polarised): 4.1 min on 32 vCPUs (Intel Xeon).", "PBEsol+U single point, 6 runs (16 atoms, spin-polarised): from 8 s (54 k-points) to 22 s (256 k-points) on 4 vCPUs, summing to 77 s.", "PBEsol+U search for the lowest filling of the orbitals, 2 runs (16 atoms, 3×3×3 k-mesh, spin-polarised, light settings): 6 to 7 s each on 4 vCPUs (AMD EPYC).", "PBEsol+U relaxation (16 atoms, 96 k-points, spin-polarised, 7 steps): 12 s on 16 vCPUs (AMD EPYC).", "PBEsol+U single point with band energies (16 atoms, 200 k-points, bands at 140 k-points, spin-polarised): 21 s on 16 vCPUs (AMD EPYC).", "PBEsol+U single point with band energies (16 atoms, 200 k-points, bands at 16 k-points, spin-polarised): 21 s on 4 vCPUs (AMD EPYC).", "PBEsol+U DFPT Γ-point phonons, permittivity and Born charges with their ground state (16 atoms, 200 k-points, further k-points of its own for the field's response, spin-polarised): 3.6 min on 16 vCPUs (Intel Xeon).", "Together these used 6.5 vCPU-hours."]}}